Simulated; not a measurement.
{"formula": "Hf4MoPd", "space_group": "P4/mmm", "property": "optical response and colour of a metal", "method": {"name": "r²SCAN", "program": "dft", "known_error": "In our tests on 21 metals, its reflectance near 633 nm missed the measured one by 4 percentage points in the median, but by 19 to 28 in copper, TiN and AuAl₂, and in an earlier test by 38 in VN."}, "notes": ["The spectrum is that of independent particles, without local fields or spin–orbit coupling. The free electrons' damping isn't calculated, but taken as 0.1 eV. The transitions between bands are smeared by 0.1 eV, and their lifetimes, which would smooth peaks and dips, are left out.", "A reflectance is a flat surface's at normal incidence, and the colour is that of its mirror reflection in daylight. They and ε are means over polarisations. The film is free-standing and has that mean ε, and the sunlight is AM1.5G. The sphere is far smaller than the wavelength, and a value for a range is a mean over photon energy. The dip is the lowest clear local minimum from 390 to 750 nm, and its place is only rough.", "The lowest plasmon is taken as the first energy at which ε₁ rises through zero with an ε₂ under 2, or under 5 if that zero is sharp. The strongest peak of energy loss can lie far higher. Over 8 eV ε₁ often grazes zero, so the plasmon can be many eV wide, and another zero could have counted. Its energy hasn't been tested against measurement."], "structure": {"cell": {"a": 3.346, "c": 10.313}, "sites": [["Hf", "2g", 0, 0, 0.3414], ["Hf", "2h", 0.5, 0.5, 0.1525], ["Mo", "1a", 0, 0, 0], ["Pd", "1d", 0.5, 0.5, 0.5]], "relaxed_in": "r²SCAN", "starting_structure": "a calculated one from the Alexandria database"}, "values": {"unscreened_plasma_energy_of_free_electrons_eV": 4.42, "least_unscreened_plasma_energy_over_polarisations_eV": 3.54, "polarisation_of_plasmon_and_onset": "across c", "lowest_plasmon_eV": 12.82, "interband_onset_eV": null, "reflectance_percent": {"450 nm": 55, "550 nm": 50, "633 nm": 52, "650 nm": 53}, "permittivity_at_633_nm": {"ε1": -0.13, "ε2": 18}, "dip_in_reflectance": {"wavelength_nm": 580, "reflectance_percent": 50}, "interband_ε2": {"0.5 eV": 68, "0.75 eV": 56, "1 eV": 39, "1.25 eV": 31, "1.5 eV": 22, "2 eV": 17, "3 eV": 16, "5 eV": 11}, "plasmonic_quality_−ε1/ε2_at_633_nm": 0.01, "colour_CIELAB": {"L*": 77, "a*": 1, "b*": -4, "C*": 4}, "sunlight_absorbed_by_an_opaque_piece_percent": 40, "daylight_through_a_10_nm_film_percent": 24, "width_of_hyperbolic_range_eV": 0.0, "absorption_of_a_small_sphere_in_water_um2_per_um3": {"400 to 700 nm": 13, "700 to 1350 nm": 5.4}, "mean_interband_ε2_from_800_to_2500_nm": 42}, "ground_state": {"method": "r²SCAN", "program": "dft", "energy_above_hull_meV_per_atom": 90, "magnetic_order": "none"}, "notes_on_the_results": {"notes": ["The free electrons' plasma energy is 4.42 eV (4.8 across c and 3.5 along c). The plasmon is given for light polarised across c, where the crystal conducts best. That polarisation's ε₁ first rises through zero at 2.07 eV, but with an ε₂ of 18 that is too damped to count as a plasmon. The lowest zero that is sharp, or has little loss, is the plasmon at 12.82 eV.", "For light polarised across c, the ε₂ of the transitions between bands is already over 1 at 0.3 eV, the lowest energy that is looked at, so no onset is given. A clear window, in which it stays under 1 just above the plasmon, is looked for only where the plasmon lies under 5 eV.", "At 633 nm, by axis, ε is −2.1 + 19i across c and 3.8 + 16i along c. Depending on the polarisation, it reflects 55% across c and 47% along c, a contrast of 8 points.", "The absorption of a small sphere of it in water has no strong, clear peak between 0.5 and 5 eV, but rises to 48 μm² per μm³ by 5 eV. The sphere's plasmon needs ε₁ near −3.5 and a small ε₂.", "From 1.73 eV to 2.07 eV, ε₁ is negative for one polarisation and positive for another, and that is the widest of several such stretches. But to count as hyperbolic it has to be larger in size than ε₂ in both, and no such range is 0.05 eV wide. Within that stretch it comes nearest at 1.92 eV, where ε is −2.6 + 20i across c and 3.3 + 16i along c."]}, "run_times": {"this_property": ["r²SCAN single point with independent-particle optics (6 atoms, 486 k-points, 135 bands, k·p interpolation between the k-points): 1.8 min on 4 vCPUs (Intel Xeon)."]}}